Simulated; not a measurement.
{"series": "Rh(EtCp)(cod)* → Rh(cod)* + (EtCp)* (EtCp is ethylcyclopentadienyl, C7H9) (cod is 1,5-cyclooctadiene, C8H12) on Rh(211)", "what_changes": "the layer that covers the face", "about": "These values are gathered from the members' own records, and the series may have further members that aren't given here. A pair of members is compared in the methods that have both. The methods disagree on it if two put it in opposite orders, each by more than any stated margin, and it's otherwise too close to tell if one is within that margin. Signs are counted likewise. A percentage is null where the mean size is within the margin. Agreement between methods doesn't show that they're right.", "quantities": [{"quantity": "the top above the free molecule, in eV", "methods_and_checks": ["Plane-wave PAW DFT. rev-vdW-DF2 made the structures and vibrations, from starts that learned potentials proposed, and r²SCAN+rVV10, optB88-vdW and RPBE are single points on those structures. optB88-vdW is close kin to rev-vdW-DF2, so their agreement shows little. RPBE has no dispersion, so it binds large fragments too weakly, to the slab and to each other. A star marks what is adsorbed. Energies are electronic, with no zero-point energy unless they say so. PET-MAD ran with D3 dispersion. A covered cell keeps its whole layer, and no barrier to getting through that is counted. Against 15 barriers of small molecules on Ru, Rh, Ir and NiAl, derived from measurements (three are those of functionals that match molecular beams, one of them RPBE), the mean absolute error was 0.41 eV (46% of the mean size) in rev-vdW-DF2, 0.50 (55%) in r²SCAN+rVV10, 0.35 (39%) in optB88-vdW and 0.16 (18%) in RPBE. On average rev-vdW-DF2 put the 7 from the gas 0.56 eV (77%) too low, the 5 splittings on the surface 0.29 eV (31%) too low and the 3 recombinations 0.28 eV (22%) too high. In rev-vdW-DF2, 29 differences between them of over 0.2 eV (0.87 on average) were 58% off, and 86% had the right sign. So rev-vdW-DF2 missed our pass mark (0.2 eV and 25%, with differences under 50% off and 85% right in sign). RPBE met it. Trends between faces are barely tested. No measured case had a halogen, a precursor or a large ligand, or was on Mo or a silicide. That check is of clean faces. Among spectators only two values were checked, water's binding among O on Ru and CO's barrier to burning among O on Rh (with 0.44 of a layer, against the measured 0.5), and the mean absolute error was 0.18 eV (20% of the mean size) in rev-vdW-DF2, 0.33 (37%) in r²SCAN+rVV10, 0.18 (21%) in optB88-vdW and 0.27 (30%) in RPBE. These are too few for a pass."], "members": [{"member": "none", "rev-vdW-DF2": -2.79, "r²SCAN+rVV10": -3.38, "optB88-vdW": -2.7, "RPBE": 0.7}, {"member": "(EtCp)*, 2 in the cell, or 1.1 a nm² (EtCp is ethylcyclopentadienyl, C7H9)", "note": "Its own record lists doubts.", "rev-vdW-DF2": -2.46, "r²SCAN+rVV10": -3.04, "optB88-vdW": -2.44, "RPBE": 1.5}, {"member": "CO*, 13 in the cell, or 7.3 a nm²", "note": "Its own record lists doubts.", "rev-vdW-DF2": -1.37, "r²SCAN+rVV10": -1.99, "optB88-vdW": -1.41, "RPBE": 3.2}, {"member": "NH*, 14 in the cell, or 7.9 a nm²", "note": "On the lowest proposed path DFT couldn't converge this step's saddle, so the barrier is only an estimate, which may be too high or too low. Its own record lists doubts.", "rev-vdW-DF2": 0.12, "r²SCAN+rVV10": -0.4, "optB88-vdW": -0.08, "RPBE": 3.27}, {"member": "O*, 14 in the cell, or 7.9 a nm²", "note": "Its own record lists doubts.", "rev-vdW-DF2": -0.49, "r²SCAN+rVV10": -0.92, "optB88-vdW": -0.85, "RPBE": 1.7}, {"member": "H*, 20 in the cell, or 11.2 a nm²", "note": "Its own record lists doubts.", "rev-vdW-DF2": -2.09, "r²SCAN+rVV10": -2.81, "optB88-vdW": -2.03, "RPBE": 1.14}], "agreement": {"margin": 0.05, "all methods but RPBE": {"on_each_member's_sign": {"agree": 5, "disagree": 1}, "on_each_pair's_order": {"agree": 15, "disagree": 0}}, "all methods": {"on_each_member's_sign": {"agree": 0, "disagree": 6}, "on_each_pair's_order": {"agree": 13, "disagree": 2}}, "r²SCAN+rVV10 against rev-vdW-DF2": {"on_each_member's_sign": {"agree": 5, "disagree": 1}, "on_each_pair's_order": {"agree": 15, "disagree": 0}, "mean_difference": -0.577, "mean_absolute_difference_as_percent_of_the_mean_size": 37.1, "mean_absolute_difference_in_changes_between_members_as_percent_of_their_mean_size": 8.3}, "optB88-vdW against rev-vdW-DF2": {"on_each_member's_sign": {"agree": 5, "disagree": 1}, "on_each_pair's_order": {"agree": 15, "disagree": 0}, "mean_difference": -0.0717, "mean_absolute_difference_as_percent_of_the_mean_size": 8.3, "mean_absolute_difference_in_changes_between_members_as_percent_of_their_mean_size": 14.6}, "RPBE against rev-vdW-DF2": {"on_each_member's_sign": {"agree": 1, "disagree": 5}, "on_each_pair's_order": {"agree": 13, "disagree": 2}, "mean_difference": 3.43, "mean_absolute_difference_as_percent_of_the_mean_size": 220.9, "mean_absolute_difference_in_changes_between_members_as_percent_of_their_mean_size": 68.9}}}]}